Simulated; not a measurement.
{"formula": "KCuZrF7", "space_group": "Cmcm", "property": "band gap", "method": {"name": "HSE06, without phonons or spin–orbit coupling", "program": "dft", "known_error": "In our tests on 44 magnetic insulators of 3d metals, HSE06 missed the measured gap, mostly an edge of absorption, by 0.7 eV on average, and was usually too wide."}, "notes": ["HSE06's band edges were sought on its k-mesh, at points where the ground state's bands lie at or near their edges, and where its own levels pointed to a narrower gap. So a place that symmetry doesn't fix is usually taken from those bands, and is only rough.", "Excitations within a partly filled d shell can absorb light far below this gap.", "Coordinates of k are in the reciprocal axes of the conventional cell.", "The remaining notes are on the crystal's structure and ground state.", "r²SCAN can choose the wrong magnetic order, or give one to a crystal that really has none."], "values": {"band_gap_eV": 5.03, "gap_type": "direct", "valence_top_at": "near k = (0.6, 0.07, 0)", "conduction_bottom_at": "near k = (0.6, 0.07, 0)", "least_direct_gap_eV": 5.03, "sizes_of_the_largest_moments_within_atomic_spheres_μB": {"Cu": 0.82}}, "structure": {"cell": {"a": 8.335, "b": 12.734, "c": 10.064}, "sites": [["K", "8g", 0.2389, 0.1002, 0.25], ["Cu", "8f", 0, 0.1345, 0.5711], ["Zr", "8f", 0, 0.3656, 0.0686], ["F", "4a", 0, 0, 0], ["F", "4c", 0, 0.9204, 0.25], ["F", "8f", 0, 0.2041, 0.1098], ["F", "8f", 0, 0.2774, 0.6157], ["F", "8f", 0, 0.4747, 0.614], ["F", "8g", 0.1405, 0.3632, 0.25], ["F", "16h", 0.231, 0.3734, 0.0129]], "relaxed_in": "r²SCAN", "starting_structure": "a measured one from the Crystallography Open Database"}, "ground_state": {"method": "r²SCAN", "program": "dft", "energy_above_hull_meV_per_atom": 5, "band_gap_eV": 1.6, "magnetic_order": "antiferromagnetic"}, "notes_on_the_results": {"notes": ["The conduction bands are as low at Γ, to within 0.01 eV."]}, "run_times": {"this_property": ["HSE06 single point with band energies (40 atoms, 18 k-points, bands at 5 k-points, spin-polarised): 1.8 min on 32 vCPUs (AMD EPYC)."]}}